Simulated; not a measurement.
{"formula": "MgB12C2", "space_group": "Imma", "property": "refractive index and optical absorption", "method": {"name": "r²SCAN by independent particles, moved to HSE06's gap, without excitons, local fields, phonons or spin–orbit coupling", "program": "dft", "known_error": "In our tests on 54 crystals with direct gaps over 1.2 eV, it missed the refractive index measured below the gap by 3% on average, while Abbe numbers were about a quarter too high, and absorption near the edge was often only half the measured."}, "notes": ["The onsets share the error of HSE06's gap. In our tests on 150 semiconductors to which it gave 1 to 4 eV, HSE06 missed the measured gap by 0.3 eV on average, and was up to about 1 eV too narrow in ionic ones.", "Coordinates of k are in the reciprocal axes of the conventional cell.", "The remaining notes are on the crystal's structure and ground state.", "The gap in r²SCAN is typically 20 to 30% too narrow, by our tests."], "structure": {"cell": {"a": 5.603, "b": 9.802, "c": 7.915}, "sites": [["Mg", "4e", 0, 0.25, 0.1379], ["B", "8h", 0, 0.0936, 0.6814], ["B", "8h", 0, 0.1671, 0.4794], ["B", "16j", 0.1615, 0.064, 0.3396], ["B", "16j", 0.2396, 0.085, 0.948], ["C", "8h", 0, 0.1619, 0.871]], "relaxed_in": "r²SCAN", "starting_structure": "a calculated one from the Materials Project"}, "values": {"refractive_index_at_long_wavelengths": 2.71, "electronic_permittivity": 7.36, "refractive_index_at_589_nm": 2.82, "refractive_index_at_589_nm_by_polarisation": {"along a": 2.81, "along b": 2.79, "along c": 2.87}, "birefringence_at_long_wavelengths": 0.069, "birefringence_at_589_nm": 0.085, "abbe_number": 22, "onset_of_direct_absorption_at_1_per_μm_eV": 3.29, "onset_above_band_gap_eV": 0.35, "onset_of_direct_absorption_at_10_per_μm_eV": 4.16, "direct_absorption_at_589_nm_per_μm": 0, "efficiency_of_an_ideal_solar_cell_0.5_μm_thick_by_direct_absorption_percent": 2.3}, "ground_state": {"method": "r²SCAN", "program": "dft", "energy_above_hull_meV_per_atom": 0, "magnetic_order": "none"}, "notes_on_the_results": {"notes": ["Every transition is moved up by 0.50 eV, which makes the least direct gap 3.11 eV, as in HSE06. The band gap in HSE06 is 2.94 eV, and without phonons nothing is absorbed between the two.", "The transition across r²SCAN's least direct gap, at a point near k = (0.26, 0, 0), is weak: its Kane energy 2|p|²/m is 0.53 eV, as a mean over polarisations (0.00 along a, 0.00 along b and 1.6 along c). The first transition at that point whose mean Kane energy is 1 eV or more lies 2.57 eV higher.", "Some polarisation reaches 1 per μm at 3.13 eV, and at 3.44 eV all of them do, a spread of 0.31 eV. By axis, it is first reached at 3.39 eV along a, 3.44 eV along b and 3.13 eV along c.", "Up to 10 eV, the mean ε₂, smoothed, has a peak of 13 at 7.8 eV.", "Sunlight (AM1.5G) offers 2.2 mA/cm² above the band gap of 2.94 eV, of which a film 500 nm thick on a mirror, with no reflection at its front, absorbs 0.9. With only the radiative loss of a perfect absorber with that gap, a film's efficiency would be 2.3%."]}, "run_times": {"this_property": ["HSE06 single point with band energies (30 atoms, 45 k-points, bands at 8 k-points): 1.9 min on 16 vCPUs (AMD EPYC).", "r²SCAN single point with independent-particle optics, 2 runs (30 atoms, 75 k-points): 23 s (1 k-point for the optics, 40 empty bands) and 85 s (62 empty bands) on 4 vCPUs.", "Together these used 37 vCPU-minutes."]}}